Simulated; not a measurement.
{"step": "CH3CH(CH3)OH* → CH3CH(CH2)OH* + H*", "covered_by": "F*, 10 in the cell, or 9.9 a nm²", "face": "Rh(111)", "about": "Part of a network of reactions for the thermal atomic layer deposition of Rh on itself. The slab was cut from the crystal at rev-vdW-DF2's lattice (a = 3.811 Å), and is 6.6 Å thick, with its lowest 50% of atoms held. In rev-vdW-DF2's tests of this slab with Cl, CO and an adatom, a finer k-mesh than the energies' moved an energy of adsorption by up to 0.01 eV (0.6%), a wider cell (where the site was the same) by 0.04 eV (2.1%), and more held layers by 0.06 eV (3.0%), where the percentages are of those energies' mean size. The clean slab has no moment in rev-vdW-DF2, but r²SCAN+rVV10 has a magnetic state that is 3 meV an atom lower, which isn't used.", "method": "Plane-wave PAW DFT in our DFT code. rev-vdW-DF2 made the structures and vibrations, from starts that learned potentials proposed, and r²SCAN+rVV10, optB88-vdW and RPBE are single points on those structures. optB88-vdW is close kin to rev-vdW-DF2, so their agreement shows little. RPBE has no dispersion, so it binds large fragments too weakly, to the slab and to each other. A star marks what is adsorbed. Energies are electronic, with no zero-point energy unless they say so. PET-MAD ran with D3 dispersion. The slab is Rh64, with its lowest 32 atoms held, in a cell of 1.01 nm² by 25 Å, with a dipole correction. Its k-mesh is 2×2 shifted for structures and 3×3 shifted for energies, which are extrapolated from a Gaussian smearing of 0.2 eV. Each energy had a search for lower electronic states. rev-vdW-DF2's also tested for a magnet, and the other methods have spin only where it found one. In a bond or a structure the slab's atoms are marked (s) and the layer's (l), and z is from the slab's highest atom under the layer alone. Atoms count as bonded within 1.22 times the sum of their covalent radii plus 0.1 Å, and hollows of different stacking aren't told apart. Wavenumbers are with the slab held still, so by the reduced mass the stretch of a bond to one of its atoms is too low, by up to about half where that atom is much the lighter. The layer is held still too, so the stretch of a heavy atom's bond to one of its light atoms can be several times too low. The layer's copies are spectators, and whatever the equation names is added to them. Every structure has that same count, which stay whole on the slab but are arranged anew, and its energy is taken against the layer alone, as its own search arranged it, which needn't be the lowest way. What is added can squeeze the spectators into the rest of a small cell, which can cost more than on a wide face at this coverage. Only a metal atom that is added, bare or in a complex, may bond to spectators, and not if one of its ligands is their like. Any other bond to one counts as another species, and so as another step. Whether such a layer would form, or last at a process's temperature, isn't tested here. Each reactant and product is at its lowest found, in a cell of its own with the whole layer.", "the_layer_alone_in_rev-vdW-DF2": {"copies_by_their_bonds": {"F to 2 Rh": 4, "F to 1 Rh": 3, "F to 3 Rh": 3}}, "search": "The learned potential PET-MAD began 18 scans and 40 guesses with the bonds half made, tried tops in 64 further arrangements of the spectators, and refined the lowest. DFT tried 3 of its lowest paths, and a lower one may exist. Moves between sites, of the spectators too, are taken to be faster than the step.", "known_errors": ["Against 15 barriers of small molecules on Ru, Rh, Ir and NiAl, derived from measurements (three are those of functionals that match molecular beams, one of them RPBE), the mean absolute error was 0.41 eV (46% of the mean size) in rev-vdW-DF2, 0.50 (55%) in r²SCAN+rVV10, 0.35 (39%) in optB88-vdW and 0.16 (18%) in RPBE. On average rev-vdW-DF2 put the 7 from the gas 0.56 eV (77%) too low, the 5 splittings on the surface 0.29 eV (31%) too low and the 3 recombinations 0.28 eV (22%) too high. In rev-vdW-DF2, 29 differences between them of over 0.2 eV (0.87 on average) were 58% off, and 86% had the right sign. So rev-vdW-DF2 missed our pass mark (0.2 eV and 25%, with differences under 50% off and 85% right in sign). RPBE met it. Trends between faces are barely tested. No measured case had a halogen, a precursor or a large ligand, or was on Mo or a silicide.", "That check is of clean faces. Among spectators only two values were checked, water's binding among O on Ru and CO's barrier to burning among O on Rh (with 0.44 of a layer, against the measured 0.5), and the mean absolute error was 0.18 eV (20% of the mean size) in rev-vdW-DF2, 0.33 (37%) in r²SCAN+rVV10, 0.18 (21%) in optB88-vdW and 0.27 (30%) in RPBE. These are too few for a pass.", "A lower arrangement may exist. A fragment that is no step's reactant has seldom had such a start.", "Of 161 random states and tops on covered faces, a search twice as long from another seed found one lower by over 0.1 eV for 29 (18%), by 1.12 eV at most, and only a higher one for 25. It found one for 1 of the 2 that had none.", "In 14 random cases with no spin in the narrower cells, VASP's r²SCAN+rVV10 gave the saddles' heights over their two ends within 0.008 eV of this program's on average (1.0% of their mean size), and 0.04 eV at worst."], "outcome": "The top is a saddle that was converged on DFT's forces, with a negative curvature along its mode. DFT relaxations from its two sides gave the structures before and after it. Those could stop at 0.05 eV/Å, so either may be a shelf and no true minimum.", "top_above_the_reactants_eV": {"covered": {"rev-vdW-DF2": 0.78, "r²SCAN+rVV10": 0.78, "optB88-vdW": 0.88, "RPBE": 1.03, "range": "0.25 eV, 29% of their mean size (0.10 eV without RPBE)"}, "clean": {"rev-vdW-DF2": 0.68, "r²SCAN+rVV10": 0.63, "optB88-vdW": 0.78, "RPBE": 0.92}}, "top_above_the_free_molecule_eV": {"covered": {"rev-vdW-DF2": -0.82, "r²SCAN+rVV10": -1.1, "optB88-vdW": -0.83, "RPBE": 0.8, "range": "1.90 eV, 214% of their mean size (0.28 eV without RPBE)", "signs": "differ, but only by RPBE's"}, "clean": {"rev-vdW-DF2": -0.15, "r²SCAN+rVV10": -0.4, "optB88-vdW": -0.11, "RPBE": 0.98}}, "rise_of_the_top_from_the_clean_face_eV": {"rev-vdW-DF2": -0.67, "r²SCAN+rVV10": -0.69, "optB88-vdW": -0.72, "RPBE": -0.18, "range": "0.54 eV, 96% of their mean size (0.05 eV without RPBE)", "signs": "agree"}, "rates": {"about": "By transition-state theory, at kT/h over the highest in free energy of the top and the two sides, with no tunnelling, diffusion or count of equivalent paths. Where two fragments meet, a constant is per site, and is to be multiplied by both coverages. The adsorbate's atoms vibrate harmonically on a rigid slab, with imaginary modes and those under 50 cm⁻¹ raised to that, which understates the entropy of what is loosely bound. They leave out the layer's own vibrations and the entropy of its arrangements. The products apart have no energy here, so no rise to them is counted.", "°C": [200, 300, 400], "forward": {"rev-vdW-DF2_zero_point_change_to_the_top_eV": -0.14, "rev-vdW-DF2_prefactor_over_the_top_at_300_°C_per_s": "2.7e+12", "log10_rate_constant_per_s": {"rev-vdW-DF2": [5.5, 6.8, 7.7], "r²SCAN+rVV10": [5.5, 6.8, 7.7], "optB88-vdW": [4.4, 5.9, 6.9], "RPBE": [2.9, 4.6, 5.8], "range": [2.6, 2.2, 1.9], "range_without_RPBE": [1.1, 0.9, 0.8]}}, "from_the_gas": {"about": "Of an ideal gas that is trapped at every collision, and then either leaves or takes this step, on 15 sites a nm². It assumes a free way to where the path begins, which may be a ready hole in the layer, so the real chance may be orders of magnitude lower.", "collisions_per_site_and_s_at_10_Pa": [10000.0, 9500.0, 8700.0], "log10_chance_per_collision_if_the_way_in_is_free": {"rev-vdW-DF2": [0.0, 0.0, 0.0], "r²SCAN+rVV10": [0.0, 0.0, 0.0], "optB88-vdW": [0.0, 0.0, 0.0], "RPBE": [-13.3, -11.9, -10.9], "range": [13.3, 11.9, 10.9], "range_without_RPBE": [0.0, 0.0, 0.0]}}}, "in_rev-vdW-DF2": {"apart": {"CH3CH(CH3)OH*": "H to 1 Rh; O to 1 Rh", "H*": "H to 3 Rh"}, "along_the_path": {"before": {"eV_against_the_top_on_the_structures_mesh": -0.77, "parting_C7–H8_Å": 1.13, "bonded": "H to 1 Rh; O to 1 Rh"}, "top": {"eV_against_the_top_on_the_structures_mesh": 0.0, "parting_C7–H8_Å": 1.73, "bonded": "C to 1 Rh; H to 1 Rh; O to 1 Rh"}, "after": {"eV_against_the_top_on_the_structures_mesh": -0.1, "parting_C7–H8_Å": 2.21, "bonded": "C to 1 Rh; H to 3 Rh; O to 1 Rh"}}, "at_the_top": {"bonds_to_the_slab_Å": {"C7–Rh(s)": [2.21], "H8–Rh(s)": [1.64], "O11–Rh(s)": [2.07]}, "own_bonds_Å": {"C1–C5": 1.52, "C5–C7": 1.52, "C5–O11": 1.47}, "bader_charge_e": 0.38, "bader_charges_e": {"C1": 0.02, "C5": 0.43, "C7": -0.15, "O11": -1.02}, "work_function_eV": {"the_layer_alone": 7.8, "with_it": 6.54}, "wavenumbers_cm-1": "751i 106 124 190 202 244 253 274 386 448 499 535 754 761 807 901 951 1017 1104 1127 1137 1276 1316 1353 1357 1379 1432 1443 1699 2893 2954 2958 3015 3026 3029 3046", "to_the_nearest_spectators_Å": ["H12–F(l) 1.57", "H9–F(l) 2.02", "H6–F(l) 2.04"], "structure_Å": "C1 0.00 0.00 4.24; H2 -0.09 -0.85 4.93; H3 0.68 0.74 4.70; H4 -0.99 0.45 4.09; C5 0.58 -0.48 2.92; H6 1.59 -0.88 3.06; C7 -0.30 -1.54 2.29; H8 0.70 -2.33 1.13; H9 -1.38 -1.30 2.32; H10 -0.13 -2.51 2.78; O11 0.80 0.69 2.06; H12 0.20 1.48 2.26; Rh(s) -0.38 -1.66 0.08; Rh(s) 0.94 0.61 0.00; F(l) -0.32 2.93 1.94; F(l) -3.27 -1.87 1.88; F(l) 2.87 -1.92 1.86"}}, "doubts": ["The barrier to getting through the layer from the gas has no estimate here, and may be what limits this step."], "run_times": ["a search for a fragment's layers with the learned potential PET-MAD (88 atoms): 1,709 s on 16 vCPUs (AMD EPYC).", "anneals by molecular dynamics, and relaxations with a learned potential, and not DFT (74 atoms): 104 s on one shared H100.", "relaxations with a learned potential, and not DFT (74 atoms): 1 s on one shared H100.", "rev-vdW-DF2 relaxation of a slab in our DFT code, 4 runs (74 atoms): 43 to 80 s each on 16 vCPUs (AMD EPYC).", "rev-vdW-DF2 single point on a slab in our DFT code, with a search for lower electronic states, 4 runs (74 to 86 atoms): 21 to 682 s each on 16 vCPUs (AMD EPYC, Intel Xeon).", "a search for a fragment's poses with the learned potential PET-MAD (76 atoms): 473 s on 16 vCPUs (AMD EPYC).", "a search for a step's saddles with the learned potential PET-MAD, 2 runs (76 to 86 atoms): 630 to 2,059 s each on 16 vCPUs (AMD EPYC, Intel Xeon).", "a search for a fragment's poses among spectators with the learned potential PET-MAD (86 atoms): 328 s on 16 vCPUs (AMD EPYC).", "rev-vdW-DF2 search for a saddle and its ends in our DFT code, with the learned potential PET-MAD choosing the steps (86 atoms): 1,608 s on 16 vCPUs (Intel Xeon).", "r²SCAN+rVV10 single point on a slab in our DFT code, with a search for lower electronic states, 2 runs (74 to 86 atoms): 342 to 402 s each on 16 vCPUs (Intel Xeon).", "optB88-vdW single point on a slab in our DFT code, with a search for lower electronic states, 2 runs (74 to 86 atoms): 104 to 155 s each on 16 vCPUs (Intel Xeon).", "RPBE single point on a slab in our DFT code, with a search for lower electronic states, 2 runs (74 to 86 atoms): 83 to 98 s each on 16 vCPUs (Intel Xeon).", "rev-vdW-DF2 force constants of an adsorbate by finite differences in our DFT code, 2 runs (86 atoms): 608 to 1,251 s each on 16 vCPUs (AMD EPYC, Intel Xeon)."]}